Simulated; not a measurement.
{"formula": "ZnAs2", "space_group": "P4_32_12", "property": "point defect", "of": {"defect": "O on As's site", "site": ["As", "8b", 0.004, 0.9796, 0.8736]}, "method": {"name": "r²SCAN supercell at one k-point, searched from several starting structures in PBEsol, corrected for its size, and set against HSE06's band edges", "program": "VASP 6.6.1, with our DFT code for the band edges and the permittivity, and pydefect 0.10.1 for the correction"}, "notes": ["Charges from +1 to −1 were calculated, in a supercell of 96 atoms whose images lie 10.8 Å apart. There, at one mean-value k-point, away from Γ, VASP relaxed twelve defect structures with PBEsol, and then, with r²SCAN, the best at each charge that the defect held. A relaxation stops, often at its first step in the second functional, once it is predicted to gain under 4 meV more in the first or 8 meV in the second, and that gain is counted. One that runs out of steps may have up to 50 meV left. The size correction (after Kumagai and Oba) uses a static permittivity of 11.2 to 12.0 by axis. Of two sites it is on the one that is lowest at a charge of +1, by 0.51 eV in PBEsol. Its other charges were started only there, and on another site its levels may differ.", "O₂ is taken as no richer than at 1000 K and 1 bar, and all else is at 0 K.", "Only the nearest neighbours are listed, so longer bonds may be left out.", "The remaining notes are on the crystal's structure and ground state.", "The gap in r²SCAN is typically 20 to 30% too narrow, by our tests."], "caution": "Some of these results are doubtful; see the notes after them.", "structure": {"cell": {"a": 5.378, "c": 19.338}, "sites": [["Zn", "8b", 0.14, 0.3498, 0.1983], ["As", "8b", 0.004, 0.9796, 0.8736], ["As", "8b", 0.1728, 0.6886, 0.4455]], "relaxed_in": "r²SCAN", "starting_structure": "a guess, made by putting other elements into another crystal's structure, and relaxing or resizing it with learned potentials"}, "values": {"host_band_gap_eV": 1.73, "stable_charges": [1, 0, -1], "transition_levels": [{"charges": "+1/0", "above_valence_band_eV": 0.62, "below_conduction_band_eV": 1.11}, {"charges": "0/-1", "above_valence_band_eV": 0.9, "below_conduction_band_eV": 0.84}], "formation_energy_with_fermi_level_at_valence_band_top_eV": {"+1": 1.74, "0": 2.37, "-1": 3.26}, "formation_energy_with_fermi_level_in_mid_gap_eV": 2.37, "growth_for_these_energies": {"favours_the_defect": "most", "chemical_potentials_from_elements_at_0_K_eV": {"O": -2.61, "As": 0.0}, "in_equilibrium_with": ["elemental As", "solid ZnO from the Materials Project"]}, "unpaired_electrons": {"+1": 0, "0": 1, "-1": 0}, "capture_of_a_carrier": {"charge_before": -1, "captures": "hole", "zero_phonon_line_eV": 0.89, "relaxation_energy_eV": 0.33, "mean_phonon_energy_meV": 14, "huang_rhys_factor": 23.1, "classical_barrier_to_nonradiative_capture_eV": 0.23, "emission_peak_if_radiative_eV": 0.56, "emission_width_at_300_K_eV": 0.31}}, "ground_state": {"method": "r²SCAN", "program": "our DFT code", "energy_above_hull_meV_per_atom": 0, "magnetic_order": "none"}, "notes_on_the_results": {"notes": ["Aligned by the mean electrostatic potential, HSE06's valence-band top lies 0.19 eV below r²SCAN's, and its conduction-band bottom 0.21 eV above r²SCAN's, whose gap is 1.33 eV with the supercell's settings. Unless it is said below, a deep level stays put while those edges move, so its depth changes by that edge's shift.", "At a charge of +1, it has 2 As at 1.90 to 1.96 Å and 1 Zn at 2.40 Å, where As had 2 As at 2.40 to 2.45 Å and 2 Zn at 2.47 Å (of which 1 Zn is now 3.37 Å away), and lies 0.5 Å off the site. At a charge of 0, with one unpaired electron and 57% of the atoms' spin on one As, it has 1 As at 1.87 Å and 2 Zn at 2.08 Å, where As had 2 As at 2.40 to 2.45 Å and 2 Zn at 2.47 Å (of which 1 As is now 3.01 Å away), and lies 0.5 Å off the site. At a charge of −1, it has 1 As at 1.85 Å and 2 Zn at 2.03 to 2.08 Å, where As had 2 As at 2.40 to 2.45 Å and 2 Zn at 2.47 Å (of which 1 As is now 2.98 Å away), and lies 0.8 Å off the site.", "At a charge of −1 the defect can capture a hole from the valence-band top, which frees 0.89 eV. The atoms then move, by 5.0 amu^½ Å in mass-weighted distance, and give 0.33 eV to phonons, so the emission peaks at 0.56 eV. By the forces that set off that motion, the phonons' mean energy is 14 meV, and so the Huang–Rhys factor is 23. That makes the band 0.16 eV wide at half its height in the cold, and 0.31 eV at 300 K. The two states' parabolas cross 0.23 eV up, which is the classical barrier to capture without light. Any error in HSE06's gap passes into these energies. Stiff modes rule the phonons' mean energy, so the Huang–Rhys factor is a lower bound. In our tests in GaN, this method's emission peaks were 0.15 to 0.9 eV too low.", "Another form of this crystal is 4 meV per atom lower, so this one may be unstable to a distortion that this supercell can't hold."], "on_the_method": {"known_error": "Twenty donors' levels were 0.15 eV from measured ones on average, but the seven deeper than 0.1 eV were 0.4 off and the worst 1.4; formation energies were 0.5 eV off for Schottky and Frenkel pairs, nearly all in halides, and a like calculation of neutral oxygen vacancies was 0.8 eV off."}}, "run_times": {"this_property": ["Our DFT code, r²SCAN single point (24 atoms, 18 k-points): 18 s on 4 vCPUs (AMD EPYC).", "Our DFT code, HSE06 single point with band energies (24 atoms, 36 k-points, bands at 2 k-points): 3.9 min on 32 vCPUs (AMD EPYC).", "Our DFT code, r²SCAN single point with band energies (24 atoms, 36 k-points, bands at 4 k-points): 36 s on 4 vCPUs (AMD EPYC).", "Our DFT code, r²SCAN DFPT Γ-point phonons, permittivity and Born charges with their ground state (24 atoms, 50 k-points, 144-point k-mesh for the density and further k-points of its own for the field's response): 5.0 min on 16 vCPUs (AMD EPYC).", "pydefect, finite-size charge corrections, 12 runs: 2 to 4 s each on 4 vCPUs, summing to 28 s.", "Its runs, timed or not, include those on the perfect crystal, and any on an element, but not those behind its hull of competing phases."]}}